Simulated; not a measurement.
{"material": "amorphous Al₄₉La₃₄Ba₁₇ oxide", "nominal_atomic_percent": {"Al": 20.29, "Ba": 7.04, "La": 14.08, "O": 58.59}, "how_its_cells_were_made": "The learned potential PET-MAD-S 1.6 cooled 6 melts of about 99 atoms (starting temperature 3800 to 4300 K) at 83 to 95 K/ps, with its pressure corrected to DFT's, to 45% of their starting temperature, and then to 300 K in a few ps. VASP, in r²SCAN+rVV10 without spin, then relaxed each glass's atoms and volume at 0 K. Springs kept the hot anions from pairing. So fast a quench leaves more disorder than a real glass has, and the composition may really crystallise or unmix.", "cell": "Number 2 of 6. One cell's values scatter about the glass's.", "atoms_in_the_cell": {"Al": 20, "Ba": 7, "La": 14, "O": 58}, "structure": {"method": "A learned potential's quench, last relaxed in r²SCAN+rVV10 by our DFT code.", "cubic_cell_side_angstrom": 11.49, "positions_angstrom": {"Al": [[6.31, 5.64, 11.1], [5.93, 5.21, 3.6], [11.35, 3.9, 5.6], [3.55, 7.47, 8.19], [4.87, 8.25, 10.49], [3.9, 0.85, 5.58], [5.06, 3.43, 9.36], [11.0, 8.01, 11.39], [10.34, 5.58, 10.37], [1.09, 2.85, 1.24], [0.79, 0.8, 6.05], [8.69, 4.99, 4.44], [9.39, 1.13, 7.22], [5.28, 10.66, 0.74], [2.87, 0.41, 2.34], [5.25, 10.41, 3.7], [1.08, 9.2, 2.65], [7.75, 0.3, 2.26], [1.96, 8.82, 10.12], [10.7, 9.39, 5.07]], "Ba": [[4.12, 7.34, 2.06], [11.0, 10.1, 8.59], [5.52, 2.66, 1.23], [2.75, 3.96, 3.76], [8.33, 8.44, 2.61], [7.72, 0.71, 10.01], [3.25, 0.67, 9.85]], "La": [[2.45, 4.94, 10.64], [11.18, 2.69, 9.37], [6.12, 7.2, 5.96], [11.07, 11.22, 0.57], [2.62, 9.14, 5.72], [0.31, 6.48, 7.71], [7.37, 10.5, 6.09], [7.85, 8.06, 9.51], [9.08, 3.99, 1.45], [3.59, 4.52, 6.9], [8.38, 4.65, 8.12], [6.46, 2.74, 5.75], [10.16, 1.37, 3.76], [0.12, 6.35, 2.98]], "O": [[10.34, 0.77, 10.29], [9.99, 3.78, 4.48], [5.54, 1.99, 10.18], [11.1, 8.7, 3.5], [0.88, 5.29, 5.13], [4.68, 4.83, 2.45], [5.99, 7.35, 0.02], [8.79, 2.4, 8.24], [2.25, 8.29, 3.59], [10.91, 4.26, 7.26], [5.24, 9.95, 10.63], [7.29, 5.88, 9.68], [8.61, 1.29, 5.65], [1.52, 2.65, 11.03], [0.67, 2.35, 5.22], [5.12, 7.67, 8.87], [5.19, 4.96, 5.23], [11.39, 11.07, 5.11], [9.76, 6.56, 8.98], [4.89, 4.69, 10.62], [8.09, 5.51, 5.99], [3.21, 7.87, 10.95], [5.12, 9.37, 5.1], [5.84, 3.85, 7.82], [5.15, 9.62, 2.15], [9.78, 9.21, 11.03], [11.19, 1.05, 7.42], [3.34, 3.32, 8.87], [2.35, 2.07, 2.23], [6.79, 0.02, 0.85], [10.3, 6.45, 0.4], [2.52, 8.88, 8.38], [6.37, 6.91, 3.63], [6.81, 11.22, 3.65], [0.2, 8.55, 6.32], [3.86, 0.11, 3.87], [0.39, 5.03, 9.75], [2.43, 0.19, 6.34], [2.59, 6.03, 8.52], [1.45, 10.87, 2.34], [3.95, 0.3, 0.96], [5.51, 0.63, 6.24], [9.35, 11.06, 2.28], [7.12, 4.69, 0.8], [9.55, 4.03, 10.54], [7.41, 8.48, 7.43], [3.72, 7.19, 6.45], [1.39, 10.43, 10.5], [8.13, 2.0, 2.25], [11.03, 2.16, 1.65], [1.2, 4.62, 1.61], [0.5, 7.83, 9.94], [7.31, 4.12, 3.75], [8.97, 9.31, 5.01], [8.75, 11.12, 7.88], [0.67, 8.36, 1.17], [3.95, 2.58, 5.52], [9.39, 6.02, 3.18]]}}, "density": {"method": "The volume that VASP's r²SCAN+rVV10 gave after the learned potential's quench.", "known_error": "It was 4% from the measured density (root mean square) in 45 oxide glasses and dense films.", "g_per_cm3": 4.79}, "thermal_conductivity": {"method": "Calculated by the harmonic theory of Allen and Feldman, in r²SCAN+rVV10 without spin, by our plane-wave PAW DFT code. That relaxed the cell's atoms again at its volume, to 0.003 eV/Å, and found its force constants by perturbation theory, at 500 eV and Γ. They were interpolated to 4×4×4 wavevectors, with the long-ranged forces of the Born charges. A mode's diffusivity sums its couplings to the others by the heat flux, and we gave that sum's delta function a Gaussian's standard deviation of 1.1 meV, which is four spacings of the lower half of the modes. The modes have Bose–Einstein statistics, and the structure is frozen at every temperature. Anharmonicity, the long free paths of sound waves, any electrons' heat and a film's interfaces are left out.", "known_error": "It usually reads low, and it failed its check on films. For about 55 bulk oxide glasses at room temperature, it gave a median 0.8 of the measured value, and 0.65 to 1.1 for eight in ten. About a quarter of those were measured as diffusivities, which we multiplied by our own heat capacities. For 19 oxide and nitride films the median was 0.8 too, but that range was 0.5 to 1.6, and it predicted the changes between one laboratory's films no better than assuming none. In–Zn and In–Ga–Zn oxides read 0.45 to 0.75, and no oxide of Hf or Zr could be checked. Other temperatures are nearly unchecked, and the cold values can be much lower still, as Si₃N₄'s was at 100 K.", "at_300_k_w_per_m_k": 0.658, "along_x_y_and_z_at_300_k_w_per_m_k": [0.686, 0.679, 0.61], "by_temperature_w_per_m_k": {"100 K": 0.356, "150 K": 0.477, "200 K": 0.56, "250 K": 0.618, "300 K": 0.658, "400 K": 0.709, "500 K": 0.738, "600 K": 0.755}}, "dielectric_response": {"method": "Perturbation theory in r²SCAN+rVV10 by our DFT code, on a shifted 2×2×2 mesh, with the ions' part from the harmonic modes at Γ. One soft mode can dominate that part in a cell.", "known_error": "These weren't themselves checked against measurements. In 356 oxide cells both constants were a median 2% above those of a method in VASP, whose static constant erred by about 25% against measured oxides. That one was 1.6 to 1.8 times too high for five of nine films with much La or Zr, and only 0.4 to 0.6 of the four highest measured constants, those of Nb₂O₅, SrTa₂O₆, LaLuO₃ and a bismuth borate.", "electronic_dielectric_constant": 3.37, "static_dielectric_constant": 15.3, "mean_born_charges_e": {"Al": 2.55, "Ba": 2.68, "La": 3.92, "O": -2.15}}, "run_times": ["r²SCAN+rVV10 relaxation, perturbation theory with a field and Allen–Feldman sums in our DFT code (99 atoms): 515 s on 16 vCPUs (AMD EPYC)."]}